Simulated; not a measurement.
{"formula": "LaZn11Al", "space_group": "C2/m", "property": "optical response and colour of a metal", "method": {"name": "r²SCAN", "program": "dft", "known_error": "In our tests on 21 metals, its reflectance near 633 nm missed the measured one by 4 percentage points in the median, but by 19 to 28 in copper, TiN and AuAl₂, and in an earlier test by 38 in VN."}, "notes": ["The spectrum is that of independent particles, without local fields or spin–orbit coupling. The free electrons' damping isn't calculated, but taken as 0.1 eV. The transitions between bands are smeared by 0.1 eV, and their lifetimes, which would smooth peaks and dips, are left out.", "A reflectance is a flat surface's at normal incidence, and the colour is that of its mirror reflection in daylight. They and ε are means over polarisations. The film is free-standing and has that mean ε, and the sunlight is AM1.5G. The sphere is far smaller than the wavelength, and a value for a range is a mean over photon energy.", "r²SCAN misplaces the f levels of La, so the transitions from or to them are unreliable.", "The lowest plasmon is taken as the first energy at which ε₁ rises through zero with an ε₂ under 2, or under 5 if that zero is sharp. The strongest peak of energy loss can lie far higher. Over 8 eV ε₁ often grazes zero, so the plasmon can be many eV wide, and another zero could have counted. Its energy hasn't been tested against measurement."], "structure": {"cell": {"a": 5.223, "b": 12.582, "c": 6.796, "beta": 112.31}, "sites": [["La", "2a", 0, 0, 0], ["Zn", "2d", 0, 0.5, 0.5], ["Zn", "4e", 0.25, 0.25, 0], ["Zn", "8j", 0.1091, 0.3861, 0.2236], ["Zn", "8j", 0.1788, 0.179, 0.3566], ["Al", "2c", 0, 0, 0.5]], "relaxed_in": "r²SCAN", "starting_structure": "a calculated one from the Alexandria database"}, "values": {"unscreened_plasma_energy_of_free_electrons_eV": 5.53, "least_unscreened_plasma_energy_over_polarisations_eV": 4.92, "polarisation_of_plasmon_and_onset": "in the direction in which the crystal conducts best", "lowest_plasmon_eV": 12.43, "interband_onset_eV": null, "reflectance_percent": {"450 nm": 73, "550 nm": 74, "633 nm": 72, "650 nm": 71}, "permittivity_at_633_nm": {"ε1": -16, "ε2": 47}, "interband_ε2": {"0.5 eV": 44, "0.75 eV": 38, "1 eV": 40, "1.25 eV": 45, "1.5 eV": 55, "2 eV": 45, "3 eV": 14, "5 eV": 5.3}, "plasmonic_quality_−ε1/ε2_at_633_nm": 0.33, "colour_CIELAB": {"L*": 89, "a*": -2, "b*": 1, "C*": 2}, "sunlight_absorbed_by_an_opaque_piece_percent": 30, "daylight_through_a_10_nm_film_percent": 9, "width_of_hyperbolic_range_eV": 0.0, "absorption_of_a_small_sphere_in_water_um2_per_um3": {"400 to 700 nm": 8.1, "700 to 1350 nm": 2.7}, "mean_interband_ε2_from_800_to_2500_nm": 44}, "ground_state": {"method": "r²SCAN", "program": "dft", "energy_above_hull_meV_per_atom": 42, "magnetic_order": "none"}, "notes_on_the_results": {"notes": ["The free electrons' plasma energy is 5.53 eV (6.6 along a, 4.9 along b and 4.9 perpendicular to the ab plane). The plasmon is given for light polarised in the direction in which the crystal conducts best. That polarisation's ε₁ first rises through zero at 1.31 eV, but with an ε₂ of 36 that is too damped to count as a plasmon. The lowest zero that is sharp, or has little loss, is the plasmon at 12.43 eV.", "Up to 8 eV, the mean ε₂ of the transitions between bands has a local peak of 55 at 1.6 eV. For light polarised in the direction in which the crystal conducts best, the ε₂ of the transitions between bands is already over 1 at 0.3 eV, the lowest energy that is looked at, so no onset is given. A clear window, in which it stays under 1 just above the plasmon, is looked for only where the plasmon lies under 5 eV.", "The absorption of a small sphere of it in water has no strong, clear peak between 0.5 and 5 eV, but rises to 66 μm² per μm³ by 5 eV. The sphere's plasmon needs ε₁ near −3.5 and a small ε₂.", "From 0.73 eV to 1.31 eV, ε₁ is negative for one polarisation and positive for another, and that is the widest of several such stretches. But to count as hyperbolic it has to be larger in size than ε₂ in both, and no such range is 0.05 eV wide. Within that stretch it comes nearest at 1.11 eV, where ε is −15 + 35i along a and 19 + 47i perpendicular to the ab plane."]}, "run_times": {"this_property": ["r²SCAN single point with independent-particle optics (13 atoms, 375 k-points, 150 bands, k·p interpolation between the k-points): 73 s on 16 vCPUs (AMD EPYC)."]}}